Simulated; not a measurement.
{"formula": "Ge3Sb2O9", "space_group": "P6_3/m", "property": "point defect", "of": {"defect": "Sn on Sb's site"}, "method": {"name": "DD-RSH-CAM supercell at one k-point, with the atoms held where r²SCAN+rVV10 left them after a search in PBEsol, and corrected for its size", "program": "VASP 6.6.1, with our DFT code for the band gap and the permittivities, and pydefect 0.10.1 for the correction", "known_error": "Seventeen donors' levels were 0.19 eV from measured ones on average, but the six deeper than 0.1 eV were 0.4 off and the worst 1.7."}, "notes": ["Charges from +1 to −1 were calculated, in a supercell of 84 atoms whose images lie 9.5 Å apart. There, at one mean-value k-point, away from Γ, VASP relaxed eight defect structures with PBEsol, and then, with r²SCAN+rVV10, the best at each charge that the defect held. A relaxation stops, often at its first step in the second functional, once it is predicted to gain under 4 meV more in the first or 8 meV in the second, and that gain is counted. One that runs out of steps may have up to 50 meV left. The size correction (after Kumagai and Oba) uses a static permittivity of 6.8 to 9.0 by axis.", "Only the nearest neighbours are listed, so longer bonds may be left out.", "In our tests on nine oxides of Zn, Cd or main-group metals, DD-RSH-CAM's gap was always wider than the measured one, by 0.7 eV on average. So this gap may be too wide, and levels may lie nearer one edge or both than is given.", "The remaining notes are on the crystal's structure and ground state.", "The gap in r²SCAN+rVV10 is typically 20 to 30% too narrow, by our tests."], "caution": "Some of these results are doubtful; see the notes after them.", "structure": {"cell": {"a": 7.061, "c": 9.54}, "sites": [["Ge", "6h", 0.0815, 0.29, 0.25], ["Sb", "4f", "1/3", "2/3", 0.5184], ["O", "6h", 0.2649, 0.1917, 0.25], ["O", "12i", 0.0976, 0.433, 0.0985]], "relaxed_in": "r²SCAN+rVV10", "starting_structure": "a measured one from the Crystallography Open Database"}, "values": {"host_band_gap_eV": 5.85, "stable_charges": [1, 0, -1], "transition_levels": [{"charges": "+1/0", "above_valence_band_eV": 1.52, "below_conduction_band_eV": 4.32}, {"charges": "0/-1", "above_valence_band_eV": 2.51, "below_conduction_band_eV": 3.34}]}, "ground_state": {"method": "r²SCAN+rVV10", "program": "our DFT code", "energy_above_hull_meV_per_atom": 54, "magnetic_order": "none"}, "notes_on_the_results": {"notes": ["VASP then ran DD-RSH-CAM on three of the defect's structures and on the perfect cell, with the atoms held. Those are the states that were stable in r²SCAN or might become so, and the hybrid hasn't tested any other charge. The valence-band top is the perfect cell's highest level, moved by r²SCAN's step from its k-point to the true top, and the gap of 5.8 eV is DD-RSH-CAM's by our DFT code. These values leave out spin–orbit coupling, which narrows the ground state's gap by 0.02 eV. DD-RSH-CAM's share of exact exchange falls from 100% at short range to 28% at long range, which is the inverse of the crystal's electronic permittivity, and is half way between at 0.4 Å.", "As the Fermi level rises through the gap, the defect's charge goes from +1 to 0, then −1. (+1/0) lies 1.52 eV above the valence-band top and 4.32 eV below the conduction-band bottom. (0/−1) lies 2.51 eV above the valence-band top and 3.34 eV below the conduction-band bottom.", "Counting from the valence-band top, the study from r²SCAN+rVV10's energies, in HSE06's gap of 4.5 eV, has (+1/0) at 1.03 eV; (0/−1) at 1.82 eV. That puts (+1/0) 3.44 eV and (0/−1) 2.66 eV below HSE06's conduction-band bottom.", "At a charge of −1, it has 3 O at 2.16 Å, where Sb had 3 O at 2.00 Å. At a charge of 0, with one unpaired electron and 57% of the atoms' spin on one Sn, it has 3 O at 2.07 Å, where Sb had 3 O at 2.00 Å. At a charge of +1, it has 6 O at 2.01 to 2.41 Å, where Sb had 3 O at 2.00 Å, and 8 O atoms have moved 0.5 to 0.7 Å off their sites.", "At a charge of +1, DD-RSH-CAM leaves a force of 1.1 eV/Å, net of any in the perfect cell, on an atom, so that state might gain up to some tenths of an eV by relaxing.", "At a charge of +1 at least one starting structure didn't settle, or rearranged the whole cell, and is left out."]}, "run_times": {"this_property": ["Our DFT code, r²SCAN DFPT permittivity and Born charges with their ground state (28 atoms, 48 k-points, further k-points of its own for the field's response): 24 s on 16 vCPUs (AMD EPYC).", "Our DFT code, RPA@r²SCAN dielectric matrix at one q-point with its ground state (28 atoms, 4 k-points, 1,718 empty bands, 150 eV screening cutoff): 1.7 min on 16 vCPUs (Intel Xeon).", "Our DFT code, DD-RSH-CAM single point (28 atoms, 18 k-points): 1.7 min on 16 vCPUs (Intel Xeon).", "Our DFT code, DD-RSH-CAM's screened stand-in single point with band energies (28 atoms, 18 k-points, bands at 1 k-point): 95 s on 16 vCPUs (Intel Xeon).", "Our DFT code, r²SCAN single point (28 atoms, 48 k-points): 13 s on 4 vCPUs (AMD EPYC).", "Our DFT code, r²SCAN single point (28 atoms, 108 k-points): 10 s on 16 vCPUs (AMD EPYC).", "Our DFT code, r²SCAN single point with band energies, 3 runs (28 atoms, 48 k-points): from 8 s (bands at 14 k-points) to 14 s (bands at 39 k-points) on 16 vCPUs (AMD EPYC), summing to 31 s.", "Our DFT code, HSE06 single point with band energies (28 atoms, 18 k-points, bands at 1 k-point): 85 s on 16 vCPUs (Intel Xeon).", "Our DFT code, r²SCAN single point with band energies (28 atoms, 48 k-points, bands at 4 k-points): 11 s on 4 vCPUs (AMD EPYC).", "Our DFT code, r²SCAN DFPT Γ-point phonons, permittivity and Born charges with their ground state (28 atoms, 48 k-points, further k-points of its own for the field's response): 7 s on one H100 GPU.", "pydefect, finite-size charge corrections, 9 runs: 2 to 3 s each on 4 vCPUs (AMD EPYC), summing to 22 s.", "Its runs, timed or not, include those on the perfect crystal, and the semilocal search for the defect's structures."]}}